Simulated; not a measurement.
{"formula": "ThAg2P2", "space_group": "P-3m1", "property": "refractive index and optical absorption", "method": {"name": "r²SCAN by independent particles, moved to HSE06's gap, without excitons, local fields, phonons or spin–orbit coupling", "program": "dft", "known_error": "In our tests on 54 crystals with direct gaps over 1.2 eV, it missed the refractive index measured below the gap by 3% on average, while Abbe numbers were about a quarter too high, and absorption near the edge was often only half the measured."}, "notes": ["The onsets share the error of HSE06's gap. In our tests on 80 compounds of Cu or Ag, HSE06 missed the measured gap by 0.35 eV on average, and was usually too narrow.", "The remaining notes are on the crystal's structure and ground state.", "The gap in r²SCAN is typically 20 to 30% too narrow, by our tests."], "values": {"refractive_index_at_long_wavelengths": 3.75, "electronic_permittivity": 14.0, "refractive_index_at_589_nm": 5.64, "refractive_index_at_589_nm_by_polarisation": {"across c": 5.54, "along c": 5.91}, "birefringence_at_long_wavelengths": 0.156, "birefringence_at_589_nm": 0.369, "abbe_number": null, "onset_of_direct_absorption_at_1_per_μm_eV": 1.8, "onset_above_band_gap_eV": 0.4, "onset_of_direct_absorption_at_10_per_μm_eV": 1.93, "direct_absorption_at_589_nm_per_μm": 24, "efficiency_of_an_ideal_solar_cell_0.5_μm_thick_by_direct_absorption_percent": 19.4}, "structure": {"cell": {"a": 4.244, "c": 6.756}, "sites": [["Th", "1a", 0, 0, 0], ["Ag", "2d", "1/3", "2/3", 0.3703], ["P", "2d", "1/3", "2/3", 0.7664]], "relaxed_in": "r²SCAN", "starting_structure": "a guess, made by putting other elements into another crystal's structure, and relaxing or resizing it with learned potentials"}, "ground_state": {"method": "r²SCAN", "program": "dft", "energy_above_hull_meV_per_atom": 2, "magnetic_order": "none"}, "notes_on_the_results": {"notes": ["Every transition is moved up by 0.26 eV, which makes the least direct gap 1.80 eV, as in HSE06. The band gap in HSE06 is 1.40 eV, and without phonons nothing is absorbed between the two.", "The transition across r²SCAN's least direct gap, at L, is weak: its Kane energy 2|p|²/m is 0.71 eV, as a mean over polarisations (1.1 across c and 0.00 along c). The first transition at that point whose mean Kane energy is 1 eV or more lies 0.42 eV higher.", "Some polarisation reaches 1 per μm at 1.80 eV, and at 2.02 eV all of them do, a spread of 0.22 eV. By axis, it is first reached at 1.80 eV across c and 2.02 eV along c.", "Up to 9 eV, the mean ε₂, smoothed by 0.1 eV, has peaks of 21 at 2.7 eV and 8.6 at 6.1 eV.", "Light of 589 nm lies above the direct gap, so the index there is the real part of a complex one, which we haven't tested and which can change fast with the wavelength. The mean index doesn't rise from 656 nm to 486, where it is 5.27 and 4.54, so it has no Abbe number.", "Sunlight (AM1.5G) offers 33.1 mA/cm² above the band gap of 1.40 eV, of which a film 500 nm thick on a mirror, with no reflection at its front, absorbs 19.5 by direct transitions. With only the radiative loss of a perfect absorber with that gap, a film's efficiency would be 19.4%. With so indirect a gap a real film also absorbs with a phonon's help, as silicon does, and could be far more efficient.", "Spin–orbit coupling, which is left out, narrows the band gap by 0.06 eV, but hardly changes the least direct one."]}, "run_times": {"this_property": ["HSE06 single point with band energies (5 atoms, 196 k-points, bands at 6 k-points): 15 s on 16 vCPUs (AMD EPYC).", "r²SCAN single point with independent-particle optics (5 atoms, 196 k-points, 63 bands, k·p interpolation between the k-points): 26 s on 4 vCPUs (AMD EPYC).", "r²SCAN single point with independent-particle optics (5 atoms, 196 k-points, 1 k-point for the optics, 21 empty bands): 6 s on 4 vCPUs (AMD EPYC).", "Together these used 6.1 vCPU-minutes."]}}